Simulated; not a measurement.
{"formula": "Ba2SmUO6", "space_group": "I4/m", "property": "refractive index and optical absorption", "method": {"name": "r²SCAN+U by independent particles, moved to HSE06's gap, without excitons, local fields, phonons or spin–orbit coupling", "program": "our DFT code", "known_error": "We have no test on magnets or with 4f electrons held in the core, and in our tests on 54 other crystals with direct gaps over 1.2 eV, it missed the refractive index measured below the gap by 3% on average."}, "notes": ["Spin–orbit coupling, which is left out, splits a partly filled f shell, and may change the gap and this spectrum markedly.", "The onsets share the error of HSE06's gap. We have no test on such magnets, and in our tests on four magnetic dioxides of actinides HSE06 missed the measured gap by 0.3 eV on average.", "The remaining notes are on the crystal's structure and ground state.", "Sm is calculated as trivalent, with its 4f electrons held in the core, so their moment and levels are left out. Its PAW file is pslibrary's, regenerated with an added f projector that was set by agreement with VASP.", "Sm's empty 4f level may really lie below the conduction band, and narrow the gap.", "The ground state's moments on uranium are the spins alone, without the orbital moments that spin–orbit coupling brings. The real moments on uranium, and their order, may be quite different, or they may vanish.", "The ground state's band edges weren't searched for again with spin–orbit coupling, so its gap with that may be too wide. VASP's runs for spin–orbit coupling didn't start from the ground state's filling of the orbitals, and with a U they may have ended in others.", "In our tests on UO₂, CeO₂ and CeF₃, the gap in r²SCAN+U was about 1 to 3 eV too narrow (against the measured gaps in Chen and Kaltsoyannis, J. Phys. Chem. C 126, 11426, 2022; Lukens et al., Chemical Science, 2023; and Itoh et al., Journal of Luminescence, 2009).", "With spin–orbit coupling a gap in r²SCAN+U is usually too narrow, so it needn't be nearer the real one than the gap without.", "The ground state's values with spin–orbit coupling are our DFT code's without it, plus the changes that VASP finds in r²SCAN+U, since our DFT code can't add it with our PAW files that hold 4f electrons in the core.", "r²SCAN+U can choose the wrong magnetic order, or give one to a crystal that really has none."], "caution": "The crystal's structure or ground state is in some doubt; see the notes after the results.", "structure": {"cell": {"a": 6.17, "c": 8.928}, "sites": [["Ba", "4d", 0, 0.5, 0.25], ["Sm", "2a", 0, 0, 0], ["U", "2b", 0, 0, 0.5], ["O", "4e", 0, 0, 0.2586], ["O", "8h", 0.2005, 0.3189, 0]], "relaxed_in": "r²SCAN+U (U = 1 eV on uranium)", "starting_structure": "a calculated one from the Alexandria database"}, "values": {"refractive_index_at_long_wavelengths": 1.99, "electronic_permittivity": 3.94, "refractive_index_at_589_nm": 2.02, "refractive_index_at_589_nm_by_polarisation": {"across c": 2.01, "along c": 2.04}, "birefringence_at_long_wavelengths": 0.029, "birefringence_at_589_nm": 0.031, "abbe_number": 37, "onset_of_direct_absorption_at_1_per_μm_eV": 5.51, "onset_above_band_gap_eV": 1.56, "onset_of_direct_absorption_at_10_per_μm_eV": 5.75, "direct_absorption_at_589_nm_per_μm": 0, "efficiency_of_an_ideal_solar_cell_0.5_μm_thick_by_direct_absorption_percent": 0.0}, "ground_state": {"method": "r²SCAN+U", "program": "our DFT code", "energy_above_hull_meV_per_atom": 0, "magnetic_order_without_4f_moments": "antiferromagnetic", "kind_of_order_is_decided_in_this_method": false}, "notes_on_the_results": {"notes": ["Every transition is moved up by 1.19 eV, which makes the least direct gap 3.96 eV, as in HSE06. That is also its band gap, to within 0.02 eV.", "The transition across r²SCAN+U's least direct gap is forbidden or nearly so: its Kane energy 2|p|²/m is under 0.01 eV. The first transition at that point whose mean Kane energy is 1 eV or more lies 2.19 eV higher.", "Direct absorption that is under 1 per μm, but can still matter in a thick piece, begins at the least direct gap of 3.96 eV.", "The polarisations' onsets lie close together: their spread, from where one reaches 1 per μm to where all do, is 0.04 eV.", "Up to 11 eV, the mean ε₂, smoothed by 0.1 eV, has peaks of 3.7 at 6.2 eV and 7.8 at 8.6 eV.", "In a magnet one shift for all transitions is crude, and those within an ion's own shell, which colour many such crystals, are missing. With uranium, spin–orbit coupling could lower the edge by anything from almost nothing to about 1.2 eV, and no value from this spectrum is corrected for that. If p, d or f levels of uranium form a band edge, spin–orbit coupling mixes them, which can brighten a weak or forbidden transition, though not one that parity forbids. The 4f electrons of Sm are held in the core, so every transition from or to them is missing, and the real crystal can absorb light below these onsets. r²SCAN+U misplaces the f levels of uranium, so the transitions from or to them are unreliable.", "The remaining notes are on the crystal's structure and ground state.", "The magnetic order is undecided, since the lowest states are too close to rank with confidence.", "The gap depends on the order: in r²SCAN+U and on the same k-points, another state, with a net moment of 1.0 μB per formula unit, has a gap that is 0.08 eV narrower."]}, "run_times": {"this_property": ["Our DFT code, HSE06 single point with band energies, 2 runs (20 atoms, 24 k-points, bands at 5 k-points, spin-polarised): 8.0 to 9.3 min each on 16 vCPUs (Intel Xeon).", "Our DFT code, PBEsol+U single point, 2 runs (20 atoms, 12 k-points, spin-polarised): 13 to 15 s each on 4 vCPUs (Intel Xeon).", "Our DFT code, PBEsol+U search for the lowest filling of the orbitals (20 atoms, 12 k-points, spin-polarised, light settings): 43 s on 4 vCPUs (Intel Xeon).", "Our DFT code, r²SCAN+U single point with independent-particle optics, 2 runs (20 atoms, 108 k-points, spin-polarised): 3.7 min (1 k-point for the optics, 88 empty bands) and 34 min (123 empty bands, k·p interpolation between the k-points) on 16 vCPUs (Intel Xeon).", "Together these used 15 vCPU-hours."]}}